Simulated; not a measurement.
{"material": "amorphous Sb₅₅Ge₁₀Te₂₆Se₉", "family": "selector and phase-change alloys", "design": {"base": "Sb", "second": "Se", "second_percent": 9, "third": "Te", "third_percent": 26, "fourth": "Ge", "fourth_percent": 10}, "nominal_atomic_percent": {"Ge": 10.0, "Sb": 55.0, "Se": 9.0, "Te": 26.0}, "method": "One cell of this glass, which learned potentials quenched from the melt and DFT then relaxed. One cell's values scatter about the glass's. The melts were cooled under a load, which was chosen to bring six trial glasses near their measured densities. So fast a quench leaves more disorder than a real glass has, and the composition may really crystallise or unmix. The cells were relaxed in r²SCAN+rVV10 at one k-point, without spin, first by VASP and then more tightly by our DFT code, which moved this cell's atoms by up to 0.03 Å. The density, the neighbours, the spectrum and HSE06's levels are our DFT code's, of the cells as it left them. The moduli, the formation energy and any dielectric constant are VASP's, of the cells as VASP had left them. A cell counts as relaxed if no force is over 0.15 eV/Å. A learned potential proposes how the ions follow a strain or a field, and directions in which it slides are pinned. That can leave one cell's modulus a fifth too high. The moduli are Voigt's averages, an upper bound. Neighbours are counted within 0.4 Å of the sum of their covalent radii but not across four-membered rings, and their means are over the atoms. The mean bond length averages each kind of bond's median. The formation energy is from the elements' crystals and molecules, whose runs had their own cutoff and k-meshes, with no correction. The electrons' responses are plain r²SCAN's. The spectrum is our DFT code's, of independent electrons on a 2×2×2 mesh, with the empty bands raised by HSE06's shift. Tauc's line is fitted where α is 100,000 to 400,000 per cm. The index is at 1550 nm, from that spectrum alone. The index leaves out the defects' absorption, below the Tauc gap or under 0.25 eV in r²SCAN. A nearly gapless cell's index can be a fifth from the others'. In plain r²SCAN this cell's gap is 0.29 eV at Γ, but 0.01 eV on the spectrum's mesh, so a gap at Γ overstates its band gap.", "check_against_measurements": {"summary": "Against measurements on chalcogenide films and glasses, this method's mean error, and its root-mean-square error in a change, were: density 3% low and 4% (32 cases, and 1 with no value); Young's modulus 14% low and 20% (32 cases); index 7% high and 11% (18 cases); dielectric constant κ 4% high and 24% (8 cases, and 2 with no value); Tauc gap 22% low and 29% (27 cases). Over amorphous materials of all sorts, they were 1% high and 2% for 50 bond lengths, and 1% high and 13% for 53 coordination numbers. Between like materials the Tauc gap did no better than predicting no change. There were too few cases to judge dielectric constant κ. No formation energy or thermal conductivity was compared. The check didn't have our DFT code's relaxation, spectra and levels, so the errors with those are untested.", "properties": {"density": {"bar": "met", "least_change_taken_as_resolved": "10%"}, "Young's modulus": {"bar": "missed, with an error in a change of 20%, against a bar of 13% and 44% for predicting no change", "least_change_taken_as_resolved": "22%"}, "refractive index": {"bar": "missed, with an error in a change of 11%, against a bar of 3.5% and 22% for predicting no change", "least_change_taken_as_resolved": "13%"}, "mean bond length": {"bar": "missed, with an error in a change of 2.7% among films, against a bar of 2% and 22% for predicting no change", "least_change_taken_as_resolved": "4%"}, "mean coordination number": {"bar": "missed, with an error in a change of 13% (15% among films), against a bar of 10% and 69% for predicting no change", "least_change_taken_as_resolved": "17%"}}, "failed": {"Tauc gap, between like materials": "an error in a change of 29%, against a bar of 9% and 24% for predicting no change"}}, "atoms_in_the_cell": {"Ge": 10, "Sb": 56, "Se": 9, "Te": 26}, "density_g_per_cm3": 5.786, "youngs_modulus_gpa": null, "mean_coordination": 2.851, "mean_bond_length_angstrom": 2.799, "formation_energy_ev_per_atom": 0.043, "refractive_index": 5.126, "tauc_gap_ev": 0.375, "bulk_modulus_gpa": null, "shear_modulus_gpa": null, "hse06_gap_between_levels_at_gamma_ev": 0.388, "failures": ["It gave no response to a field. As VASP had left it, its gap in r²SCAN is under 0.25 eV, which is too narrow for a finite field."], "structure_from_the_learned_potential": {"cubic_cell_side_angstrom": 14.64, "positions_angstrom": {"Ge": [[14.213, 4.094, 0.492], [2.937, 2.109, 11.829], [9.027, 10.941, 10.598], [4.072, 2.495, 7.817], [4.925, 10.381, 9.782], [2.588, 11.556, 2.282], [14.163, 6.194, 10.195], [7.342, 9.322, 7.439], [2.893, 13.95, 2.588], [11.991, 2.59, 2.62]], "Sb": [[13.728, 8.825, 9.756], [13.343, 9.018, 3.442], [1.471, 2.889, 1.88], [10.242, 2.884, 7.409], [2.772, 2.24, 5.51], [6.806, 0.793, 6.178], [10.071, 13.741, 13.95], [3.776, 5.619, 3.303], [13.217, 13.279, 9.054], [10.292, 10.982, 13.015], [5.045, 11.082, 1.397], [5.779, 12.463, 5.104], [11.342, 5.23, 3.14], [4.855, 0.114, 8.639], [1.55, 14.363, 4.828], [10.347, 11.422, 4.873], [10.653, 8.612, 4.527], [13.682, 2.529, 9.462], [8.271, 8.469, 9.812], [12.793, 14.359, 13.145], [11.716, 8.16, 7.188], [2.818, 14.303, 10.749], [3.226, 12.628, 6.383], [5.936, 1.955, 10.544], [11.059, 12.866, 1.852], [0.396, 11.093, 0.834], [5.553, 13.809, 2.544], [2.409, 10.36, 4.643], [1.484, 4.795, 4.852], [6.907, 6.782, 11.783], [4.35, 1.97, 14.158], [9.574, 6.494, 8.119], [5.618, 5.909, 9.382], [8.381, 11.801, 6.924], [7.99, 0.364, 11.609], [3.259, 4.049, 9.868], [1.803, 0.388, 0.407], [8.222, 1.311, 3.639], [1.254, 9.595, 11.673], [7.098, 4.611, 1.453], [11.964, 5.221, 12.639], [10.94, 0.406, 3.789], [12.317, 8.144, 12.754], [0.157, 7.438, 5.361], [6.402, 14.563, 14.075], [4.145, 8.093, 0.499], [7.606, 3.821, 9.204], [5.894, 4.38, 13.481], [6.217, 3.599, 6.65], [0.356, 5.079, 12.736], [14.323, 11.514, 4.566], [1.595, 12.342, 13.148], [4.999, 8.922, 12.097], [1.186, 9.001, 7.703], [12.915, 2.054, 6.651], [8.853, 8.619, 1.535]], "Se": [[0.582, 2.335, 12.369], [14.197, 11.005, 7.108], [11.908, 5.244, 9.993], [12.328, 2.604, 0.258], [6.162, 7.306, 1.9], [12.568, 14.113, 6.676], [4.978, 9.535, 7.55], [13.493, 5.964, 1.831], [14.225, 2.26, 3.571]], "Te": [[4.511, 12.361, 13.245], [11.609, 0.57, 10.453], [7.718, 10.011, 13.886], [13.251, 11.767, 12.132], [0.203, 7.934, 13.949], [5.63, 9.818, 4.078], [8.572, 11.701, 2.71], [4.897, 2.535, 3.729], [8.489, 2.059, 0.668], [0.843, 4.856, 8.309], [3.698, 6.187, 6.059], [6.794, 12.32, 9.958], [2.11, 7.884, 2.533], [12.67, 5.618, 6.08], [11.53, 9.376, 0.728], [14.015, 13.725, 1.419], [7.752, 7.208, 5.984], [3.381, 5.366, 14.444], [8.957, 2.886, 12.564], [9.531, 5.839, 0.633], [0.955, 0.463, 8.692], [2.465, 11.318, 9.5], [10.74, 11.144, 8.58], [9.099, 0.294, 7.695], [9.113, 3.744, 4.923], [2.934, 7.443, 10.842]]}}, "structure_relaxed_by_dft": {"cubic_cell_side_angstrom": 14.921, "positions_angstrom": {"Ge": [[14.616, 4.139, 0.635], [3.078, 2.403, 12.175], [9.087, 10.953, 10.811], [4.15, 2.449, 7.909], [4.829, 10.707, 9.828], [2.649, 11.739, 2.326], [14.716, 6.24, 10.388], [7.354, 9.484, 7.645], [2.894, 14.165, 2.659], [12.48, 2.597, 2.869]], "Sb": [[13.904, 8.773, 9.821], [13.586, 9.208, 3.593], [1.579, 2.862, 1.997], [10.544, 3.027, 7.854], [2.848, 2.316, 5.572], [7.239, 0.737, 6.428], [10.278, 13.783, 14.135], [3.599, 5.744, 2.939], [13.72, 13.718, 9.324], [10.433, 10.922, 13.29], [5.118, 11.226, 1.422], [5.915, 12.721, 5.079], [11.729, 5.232, 3.317], [5.007, 0.239, 9.101], [1.718, 14.653, 5.004], [10.347, 11.658, 4.89], [10.867, 8.854, 4.59], [14.11, 2.681, 9.625], [8.191, 8.544, 10.001], [13.007, 14.538, 13.418], [11.799, 8.953, 7.391], [2.87, 14.86, 11.046], [3.373, 12.818, 6.394], [6.036, 2.187, 10.95], [11.197, 13.105, 1.83], [0.424, 11.478, 0.851], [5.528, 14.483, 2.763], [2.352, 10.618, 4.741], [1.476, 5.309, 4.917], [6.268, 6.844, 11.892], [4.424, 1.952, 14.592], [9.882, 6.944, 8.268], [5.368, 6.049, 9.281], [8.385, 11.961, 7.005], [7.99, 0.411, 11.976], [3.233, 4.132, 9.84], [1.775, 0.396, 0.495], [8.787, 1.412, 4.0], [0.919, 9.946, 11.825], [7.349, 4.532, 1.57], [12.375, 5.059, 12.904], [11.433, 0.292, 3.911], [12.298, 8.025, 13.035], [14.779, 7.619, 5.658], [6.327, 14.768, 14.372], [4.775, 8.492, 0.409], [7.519, 4.09, 9.41], [6.304, 3.986, 13.846], [6.418, 3.479, 6.851], [0.395, 5.101, 13.134], [14.562, 11.7, 4.699], [1.609, 12.628, 13.396], [4.69, 9.233, 12.047], [1.109, 9.387, 7.995], [13.124, 2.12, 6.877], [8.822, 8.533, 1.417]], "Se": [[0.646, 2.446, 12.586], [14.327, 11.278, 7.239], [12.426, 5.234, 10.278], [12.779, 2.575, 0.497], [6.228, 7.293, 2.179], [12.862, 14.457, 6.996], [4.961, 9.633, 7.691], [13.807, 6.014, 1.917], [14.72, 2.37, 3.812]], "Te": [[4.467, 12.664, 13.415], [12.094, 0.67, 10.749], [7.747, 9.804, 13.986], [13.292, 11.908, 12.446], [0.007, 8.137, 13.996], [5.809, 10.12, 3.979], [8.718, 12.033, 2.638], [5.168, 2.141, 3.954], [8.81, 2.045, 0.875], [0.926, 4.938, 8.251], [3.942, 6.444, 5.647], [6.856, 12.395, 10.193], [2.324, 7.956, 1.803], [12.763, 5.653, 6.051], [11.615, 9.124, 0.674], [14.313, 14.041, 1.508], [7.919, 7.357, 6.225], [4.064, 5.604, 13.482], [9.565, 2.493, 13.07], [9.542, 5.937, 0.5], [1.093, 0.544, 8.873], [2.345, 11.645, 9.64], [10.794, 11.374, 8.704], [9.367, 0.515, 8.234], [9.525, 3.803, 5.281], [2.605, 7.851, 10.788]]}}, "structure_as_vasp_had_left_it": {"cubic_cell_side_angstrom": 14.926, "positions_angstrom": {"Ge": [[14.619, 4.146, 0.63], [3.082, 2.402, 12.181], [9.094, 10.972, 10.826], [4.152, 2.454, 7.916], [4.827, 10.721, 9.839], [2.647, 11.738, 2.325], [14.721, 6.238, 10.387], [7.364, 9.495, 7.657], [2.893, 14.168, 2.656], [12.484, 2.592, 2.869]], "Sb": [[13.896, 8.777, 9.823], [13.587, 9.214, 3.586], [1.587, 2.867, 1.989], [10.546, 3.034, 7.854], [2.849, 2.323, 5.572], [7.233, 0.728, 6.439], [10.284, 13.802, 14.139], [3.593, 5.735, 2.923], [13.719, 13.713, 9.334], [10.443, 10.93, 13.301], [5.122, 11.23, 1.414], [5.923, 12.721, 5.081], [11.721, 5.23, 3.318], [5.01, 0.23, 9.096], [1.711, 14.659, 5.006], [10.35, 11.663, 4.887], [10.862, 8.849, 4.587], [14.117, 2.678, 9.633], [8.207, 8.553, 10.015], [13.022, 14.562, 13.426], [11.813, 8.983, 7.398], [2.874, 14.853, 11.057], [3.378, 12.828, 6.405], [6.037, 2.181, 10.958], [11.208, 13.105, 1.829], [0.414, 11.471, 0.853], [5.535, 14.477, 2.754], [2.354, 10.618, 4.75], [1.475, 5.302, 4.921], [6.281, 6.852, 11.892], [4.425, 1.95, 14.604], [9.905, 6.952, 8.278], [5.376, 6.057, 9.275], [8.383, 11.981, 7.007], [8.002, 0.4, 11.98], [3.235, 4.141, 9.852], [1.779, 0.394, 0.483], [8.79, 1.384, 3.997], [0.909, 9.964, 11.828], [7.346, 4.537, 1.581], [12.372, 5.052, 12.903], [11.451, 0.278, 3.922], [12.275, 8.028, 13.033], [14.777, 7.621, 5.662], [6.345, 14.773, 14.393], [4.782, 8.487, 0.398], [7.531, 4.09, 9.42], [6.315, 3.987, 13.849], [6.425, 3.484, 6.85], [0.397, 5.11, 13.132], [14.566, 11.716, 4.699], [1.609, 12.637, 13.404], [4.691, 9.242, 12.061], [1.109, 9.388, 7.998], [13.132, 2.119, 6.873], [8.826, 8.541, 1.433]], "Se": [[0.643, 2.447, 12.589], [14.331, 11.29, 7.243], [12.429, 5.228, 10.274], [12.781, 2.577, 0.491], [6.23, 7.289, 2.187], [12.86, 14.458, 7.002], [4.967, 9.636, 7.705], [13.806, 6.019, 1.917], [14.73, 2.374, 3.809]], "Te": [[4.473, 12.67, 13.426], [12.096, 0.679, 10.755], [7.755, 9.795, 13.99], [13.293, 11.921, 12.449], [14.915, 8.143, 13.993], [5.814, 10.115, 3.98], [8.716, 12.038, 2.63], [5.18, 2.134, 3.96], [8.808, 2.037, 0.883], [0.931, 4.937, 8.245], [3.947, 6.452, 5.633], [6.857, 12.415, 10.196], [2.315, 7.955, 1.784], [12.768, 5.639, 6.056], [11.62, 9.133, 0.683], [14.315, 14.046, 1.505], [7.934, 7.365, 6.233], [4.067, 5.606, 13.488], [9.573, 2.495, 13.075], [9.549, 5.938, 0.506], [1.093, 0.535, 8.88], [2.337, 11.658, 9.638], [10.801, 11.402, 8.72], [9.369, 0.516, 8.249], [9.518, 3.792, 5.269], [2.602, 7.863, 10.789]]}}, "notes_on_the_results": {"why_null": "Values of youngs_modulus_gpa, bulk_modulus_gpa and shear_modulus_gpa that aren't known to be sound are left out."}, "run_times": ["melt and quench on a learned NEP in LAMMPS, and an anneal on PET-MAD-S 1.6, 6 runs (99 to 101 atoms): 623 to 1,812 s each on 4 vCPUs (AMD EPYC, Intel Xeon).", "r²SCAN+rVV10 relaxation in our DFT code, 6 runs (99 to 101 atoms): 94 to 253 s each on 8 vCPUs (AMD EPYC, Intel Xeon).", "r²SCAN optical spectrum and HSE06 levels in our DFT code, 6 runs (99 to 101 atoms): 120 to 196 s each on 16 vCPUs (AMD EPYC)."]}